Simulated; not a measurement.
{"formula": "Y2S3", "space_group": "P2_1/m", "property": "refractive index and optical absorption", "method": {"name": "r²SCAN by independent particles, moved to HSE06's gap, without excitons, local fields, phonons or spin–orbit coupling", "program": "dft", "known_error": "In our tests on 54 crystals with direct gaps over 1.2 eV, it missed the refractive index measured below the gap by 3% on average, while Abbe numbers were about a quarter too high, and absorption near the edge was often only half the measured."}, "notes": ["The onsets share the error of HSE06's gap. In our tests on 150 semiconductors to which it gave 1 to 4 eV, HSE06 missed the measured gap by 0.3 eV on average, and was up to about 1 eV too narrow in ionic ones.", "The remaining notes are on the crystal's structure and ground state.", "A crystal with this formula and space group has been made, but this one began from another, predicted structure, and needn't have the same arrangement of atoms.", "The gap in r²SCAN is typically 20 to 30% too narrow, by our tests."], "caution": "Some of these results are doubtful; see the notes after them.", "values": {"refractive_index_at_long_wavelengths": 2.48, "electronic_permittivity": 6.13, "refractive_index_at_589_nm": 2.64, "refractive_index_at_589_nm_by_polarisation": {"at 3° from a": 2.62, "along b": 2.64, "nearly perpendicular to the ab plane": 2.65}, "birefringence_at_long_wavelengths": 0.027, "birefringence_at_589_nm": 0.035, "abbe_number": null, "onset_of_direct_absorption_at_1_per_μm_eV": 2.61, "onset_above_band_gap_eV": 0.61, "onset_of_direct_absorption_at_10_per_μm_eV": 3.73, "direct_absorption_at_589_nm_per_μm": 0.01, "efficiency_of_an_ideal_solar_cell_0.5_μm_thick_by_direct_absorption_percent": 8.3}, "structure": {"cell": {"a": 11.019, "b": 3.946, "c": 11.288, "beta": 108.66}, "sites": [["Y", "2e", 0.0441, 0.25, 0.1899], ["Y", "2e", 0.1612, 0.25, 0.5838], ["Y", "2e", 0.4327, 0.25, 0.3315], ["Y", "2e", 0.6826, 0.25, 0.0036], ["S", "2e", 0.1106, 0.25, 0.9622], ["S", "2e", 0.3984, 0.25, 0.5634], ["S", "2e", 0.477, 0.25, 0.1128], ["S", "2e", 0.7452, 0.25, 0.7768], ["S", "2e", 0.8094, 0.25, 0.2509], ["S", "2e", 0.9185, 0.25, 0.5982]], "relaxed_in": "r²SCAN", "starting_structure": "a guess, made by putting other elements into another crystal's structure, and relaxing or resizing it with learned potentials"}, "ground_state": {"method": "r²SCAN", "program": "dft", "energy_above_hull_meV_per_atom": 16, "magnetic_order": "none"}, "notes_on_the_results": {"notes": ["Every transition is moved up by 0.50 eV, which makes the least direct gap 2.00 eV, as in HSE06. That is also its band gap.", "The transition across r²SCAN's least direct gap, at Γ, is forbidden or nearly so: its Kane energy 2|p|²/m is under 0.01 eV. The first transition at that point whose mean Kane energy is 1 eV or more lies 1.38 eV higher.", "Direct absorption that is under 1 per μm, but can still matter in a thick piece, begins at the least direct gap of 2.00 eV.", "Some polarisation reaches 1 per μm at 2.52 eV, and at 2.71 eV all of them do, a spread of 0.19 eV. The first polarisation lies at 20° from c and the last along b, 90° apart.", "Up to 9 eV, the mean ε₂, smoothed by 0.1 eV, has a peak of 8.9 at 6.7 eV.", "Light of 589 nm lies above the direct gap, so the index there is the real part of a complex one, which we haven't tested and which can change fast with the wavelength. The mean index rises by 0.1664 from 656 to 486 nm, for an Abbe number of 9.8, which doesn't count, since the crystal absorbs at or near those wavelengths.", "Sunlight (AM1.5G) offers 14.7 mA/cm² above the band gap of 2.00 eV, of which a film 500 nm thick on a mirror, with no reflection at its front, absorbs 5.4. With only the radiative loss of a perfect absorber with that gap, a film's efficiency would be 8.3%.", "The remaining notes are on the crystal's structure and ground state.", "The crystal lies 16 meV per atom above another structure of this formula, one built by analogy with a form of Tm₂S₃, in space group Ia-3."]}, "run_times": {"this_property": ["HSE06 single point with band energies (20 atoms, 36 k-points, bands at 3 k-points): 45 s on 32 vCPUs (Intel Xeon).", "r²SCAN single point with independent-particle optics (20 atoms, 48 k-points, 206 bands, k·p interpolation between the k-points): 84 s on 4 vCPUs (Intel Xeon).", "r²SCAN single point with independent-particle optics (20 atoms, 48 k-points, 1 k-point for the optics, 70 empty bands): 39 s on 4 vCPUs (Intel Xeon).", "Together these used 32 vCPU-minutes."]}}